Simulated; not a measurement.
{"formula": "CaScS2F", "space_group": "P4/nmm", "property": "spin–orbit splittings at the band edges", "method": {"name": "r²SCAN with spin–orbit coupling", "program": "dft", "known_error": "In our tests on 11 semiconductors with no atom heavier than tellurium, r²SCAN's split-off energies were typically 5% under the measured ones (in Carrier and Wei, arXiv:cond-mat/0403409), while its gaps are usually too narrow, and its spin splittings have had only one test against measurement (Sakano et al., arXiv:1205.3005)."}, "notes": ["The bands, and so the gap, were made self-consistent with spin–orbit coupling, with no atom moved.", "The crystal has an inversion, which with time reversal keeps every level twofold, so no band's spins are split.", "Coordinates of k are in the reciprocal axes of the conventional cell."], "caution": "The crystal's structure or ground state is in some doubt; see the notes after the results.", "values": {"r²SCAN_gap_without_the_coupling_eV": 0.49, "r²SCAN_gap_with_the_coupling_eV": 0.49, "valence_top_at": "near k = (0.42, 0, 0)", "conduction_bottom_at": "Γ", "valence_spin_splitting_meV": 0, "valence_spin_splitting_coefficient_α_eV_Å": 0, "conduction_spin_splitting_meV": 0, "conduction_spin_splitting_coefficient_α_eV_Å": 0}, "structure": {"origin_choice": 2, "cell": {"a": 3.747, "c": 13.193}, "sites": [["Ca", "2c", 0.25, 0.25, 0.1031], ["Sc", "2c", 0.25, 0.25, 0.6191], ["S", "2c", 0.25, 0.25, 0.4098], ["S", "2c", 0.25, 0.25, 0.7957], ["F", "2a", 0.75, 0.25, 0]], "relaxed_in": "r²SCAN", "starting_structure": "a calculated one from the Alexandria database"}, "ground_state": {"method": "r²SCAN", "program": "dft", "energy_above_hull_meV_per_atom": 70, "magnetic_order": "none"}, "notes_on_the_results": {"notes": ["Without the coupling, neither edge is a threefold level that lies clear of the other bands, so no split-off energy is given.", "The remaining notes are on the crystal's structure and ground state.", "In r²SCAN, a gap as narrow as this crystal's is often half the real one, or less."]}, "run_times": {"this_property": ["r²SCAN+SOC single point with band energies (10 atoms, 72 k-points, with a search for the band edges over many further k-points): 7 s on 16 vCPUs (AMD EPYC)."]}}